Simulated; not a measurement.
{"formula": "Ga2VCl8", "space_group": "C2/c", "property": "refractive index and optical absorption", "method": {"name": "r²SCAN+U+rVV10 by independent particles, moved to HSE06's gap, without excitons, local fields, phonons or spin–orbit coupling", "program": "dft", "known_error": "We have no test on magnets, and in our tests on 54 other crystals with direct gaps over 1.2 eV, it missed the refractive index measured below the gap by 3% on average."}, "notes": ["In a magnet one shift for all transitions is crude, and those within an ion's own shell, which colour many such crystals, are missing. Local fields would lower the index and the absorption most for light polarised perpendicular to its chains.", "The onsets share the error of HSE06's gap. In our tests on 44 magnetic insulators of 3d metals, HSE06 missed the measured gap, mostly an edge of absorption, by 0.7 eV on average, and was usually too wide.", "The remaining notes are on the crystal's structure and ground state.", "In our tests on five chlorides and bromides, the gap in r²SCAN with a U was up to 1.5 eV too narrow.", "r²SCAN+U+rVV10 can choose the wrong magnetic order, or give one to a crystal that really has none."], "values": {"refractive_index_at_long_wavelengths": 1.78, "electronic_permittivity": 3.15, "refractive_index_at_589_nm": 1.81, "refractive_index_at_589_nm_by_polarisation": {"perpendicular to the bc plane": 1.78, "along b": 1.81, "along c": 1.83}, "birefringence_at_long_wavelengths": 0.045, "birefringence_at_589_nm": 0.051, "abbe_number": 37, "onset_of_direct_absorption_at_1_per_μm_eV": 4.21, "onset_above_band_gap_eV": 0.41, "onset_of_direct_absorption_at_10_per_μm_eV": 6.2, "direct_absorption_at_589_nm_per_μm": 0, "efficiency_of_an_ideal_solar_cell_0.5_μm_thick_by_direct_absorption_percent": 0.0}, "structure": {"cell": {"a": 16.984, "b": 7.465, "c": 11.709, "beta": 131.92}, "sites": [["Ga", "8f", 0.0903, 0.2572, 0.0367], ["V", "4e", 0, 1.0123, 0.25], ["Cl", "8f", 0.0718, 0.2264, 0.6913], ["Cl", "8f", 0.0886, 0.2564, 0.2236], ["Cl", "8f", 0.1594, 0.0095, 0.0298], ["Cl", "8f", 0.1666, 0.4949, 0.0532]], "relaxed_in": "r²SCAN+U+rVV10 (U = 1 eV on V)", "starting_structure": "a calculated one from the Alexandria database"}, "ground_state": {"method": "r²SCAN+U+rVV10", "program": "dft", "energy_above_hull_meV_per_atom": 0, "magnetic_order": "antiferromagnetic"}, "notes_on_the_results": {"notes": ["Every transition is moved up by 0.89 eV, which makes the least direct gap 3.85 eV, as in HSE06. The band gap in HSE06 is 3.80 eV, and without phonons nothing is absorbed between the two.", "The transition across r²SCAN+U+rVV10's least direct gap, at Γ, is forbidden or nearly so: its Kane energy 2|p|²/m is under 0.01 eV. The first transition at that point whose mean Kane energy is 1 eV or more lies 1.73 eV higher.", "Direct absorption that is under 1 per μm, but can still matter in a thick piece, begins at the least direct gap of 3.85 eV.", "Some polarisation reaches 1 per μm at 4.13 eV, and at 4.39 eV all of them do, a spread of 0.26 eV. The first polarisation lies at 12° from c and the last at 55° from a, 88° apart.", "Up to 11 eV, the mean ε₂, smoothed by 0.1 eV, has peaks of 0.38 at 4.7 eV and 3.2 at 7.5 eV."]}, "run_times": {"this_property": ["HSE06 single point with band energies (22 atoms, 18 k-points, bands at 4 k-points, spin-polarised): 48 s on 16 vCPUs (AMD EPYC).", "r²SCAN+U+rVV10 single point with independent-particle optics (22 atoms, 75 k-points, 206 bands, k·p interpolation between the k-points, spin-polarised): 2.1 min on 16 vCPUs (Intel Xeon).", "r²SCAN+U+rVV10 single point with independent-particle optics (22 atoms, 75 k-points, 1 k-point for the optics, 55 empty bands, spin-polarised): 3.0 min on 16 vCPUs (Intel Xeon).", "Together these used 96 vCPU-minutes."]}}